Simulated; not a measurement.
{"formula": "InAl3As4", "space_group": "P-43m", "property": "a dopant's or impurity's charge states, levels and formation energy", "of": {"defect": "H on As's site"}, "series": ["Guests on As's site in InAl3As4 (P-43m)", "H on As's site in different crystals"], "results": {"r²SCAN": {"method": {"name": "r²SCAN supercell at one k-point, searched from several starting structures in PBEsol, corrected for its size, and set against HSE06's band edges, with the energies of the states that are stable or nearly so from a larger supercell of 96 atoms", "program": "VASP 6.6.1 for the supercells and the alignment of the band edges, and our DFT code for the host's permittivities, gap in HSE06 and competing phases, with our own scripts for the search, the relaxations and the size correction", "known_error": "As it's run here, against 16 measured levels of s and p elements on a site (12 in Si or Ge), this method was 0.09 eV off on average, or 7% of the gap (34% at worst), where guessing mid-gap is 31% off. That passed our mark. It gave no value for 2 more. The tests of the method as it's run here weren't blind: the calculation, and our rules for which values count, were refined after results on those cases had been seen, though nothing was fitted to them. Formation energies were checked only for 8 interstitial 3d metals in Si, and were 0.43 eV (16%) from measured ones on average, and mostly too low.", "formation_energies": "They are VASP's, all lowered by 0.01 eV, which is our DFT code's difference from it on single points at a charge of 0, each with its own elements. That is because VASP's PAW files here are lighter."}, "values": {"host_band_gap_in_HSE06_eV": 2.15, "stable_charges": [2, 0, -1, -2], "transition_levels": [{"charges": "+2/0", "above_valence_band_eV": 0.7, "below_conduction_band_eV": 1.45}, {"charges": "0/-1", "above_valence_band_eV": 1.52, "below_conduction_band_eV": 0.63}, {"charges": "-1/-2", "above_valence_band_eV": 1.8, "below_conduction_band_eV": 0.35}], "formation_energy_with_fermi_level_at_valence_band_top_eV": {"+2": 1.8, "+1": 2.76, "0": 3.2, "-1": 4.72, "-2": 6.53, "-3": 9.22, "-4": 11.75}, "formation_energy_with_fermi_level_in_mid_gap_eV": 3.2, "growth_for_these_energies": {"favours_the_defect": "most", "chemical_potentials_from_elements_at_0_K_eV": {"H": -0.71, "As": -0.78}, "in_equilibrium_with": ["the phases into which the crystal would decompose, in its place", "H₂ gas at 1000 K and 1 bar", "elemental In", "solid InAs from the Materials Project"]}, "unpaired_electrons": {"+2": 0, "0": 0, "-1": 1, "-2": 0}, "capture_of_a_carrier": {"charge_before": 2, "captures": "electron", "zero_phonon_line_eV": 1.19, "mean_phonon_energy_meV": null, "huang_rhys_factor": null, "classical_barrier_to_nonradiative_capture_eV": null, "emission_peak_if_radiative_eV": 0.72, "emission_width_at_300_K_eV": 0.41}}, "bader_charges": {"method": "Bader's partition of r²SCAN's density in our DFT code, on VASP's structures and spins, in units of e. They are usually much smaller than formal charges.", "by_the_cell's_charge": {"+2": {"guest": -0.7, "atom_that_it_replaces": -1.78, "nearest_neighbours": [{"element": "In", "count": 1, "mean_charge": 0.89, "in_the_perfect_crystal": 0.83}, {"element": "Al", "count": 1, "mean_charge": 2.13, "in_the_perfect_crystal": 2.09}]}, "0": {"guest": -0.83, "atom_that_it_replaces": -1.78, "nearest_neighbours": [{"element": "Al", "count": 2, "mean_charge": 2.06, "in_the_perfect_crystal": 2.09}]}, "−1": {"guest": -0.77, "atom_that_it_replaces": -1.78, "nearest_neighbours": [{"element": "Al", "count": 1, "mean_charge": 2.15, "in_the_perfect_crystal": 2.09}]}, "−2": {"guest": -0.76, "atom_that_it_replaces": -1.78, "nearest_neighbours": [{"element": "In", "count": 1, "mean_charge": 0.22, "in_the_perfect_crystal": 0.83}, {"element": "Al", "count": 1, "mean_charge": 2.13, "in_the_perfect_crystal": 2.09}]}}}, "second_code": {"method": "Our DFT code repeated the stable states in r²SCAN as single points on VASP's structures and spins, with its own PAW files and its own energies of the elements. It then searched each for a lower electronic state, with the spin free and the atoms held. The structures, the band edges, any change in a larger supercell and any hydrogen-like estimate are taken from the first calculation, so those aren't checked.", "levels_above_valence_band": {"(+2/0)": {"VASP_eV": 0.7, "dft_eV": 0.7, "difference_as_percent_of_the_gap": 0.2}, "(0/−1)": {"VASP_eV": 1.52, "dft_eV": 1.52, "difference_as_percent_of_the_gap": 0.0}, "(−1/−2)": {"VASP_eV": 1.8, "dft_eV": 1.8, "difference_as_percent_of_the_gap": -0.1}}, "formation_energy_from_the_elements_in_mid_gap": {"VASP_eV": 3.28, "dft_eV": 3.27, "difference_as_percent": -0.3}, "search_by_charge": {"+2": "It found no state more than 0.05 eV lower.", "0": "It found no state more than 0.05 eV lower.", "−1": "It found no state more than 0.05 eV lower.", "−2": "It found no state more than 0.05 eV lower."}}, "g0w0": {"method": "Our DFT code ran G₀W₀ from r²SCAN, without spin–orbit coupling, on the host's own cell, with a k-mesh of 3×3×3, and on the defect's closed shells, with the supercell's 48 sites and one k-point. A closed shell's quasiparticle gives the level with the atoms held, and our own code corrects that for the cell's size, taking its charge as a point. VASP's energy of the relaxation that follows is added where an electron leaves, and subtracted where one arrives. A level that takes several electrons at once is the mean of its steps. These levels weren't converged in the cell's size or checked against measurements, and a d or f level can depend strongly on the functional from which G₀W₀ starts.", "host's_gap_eV": 2.34, "levels": {"(+2/0)": {"r²SCAN's_level_as_percent_of_HSE06's_gap": 33, "G₀W₀'s_level_above_its_valence_band_eV": 0.78, "as_percent_of_its_gap": 33, "steps": [{"from_charge": 2, "to_charge": 1, "G₀W₀'s_level_with_the_atoms_held_eV": 1.54, "change_in_a_larger_supercell_eV": 0.07}, {"from_charge": 0, "to_charge": 1, "G₀W₀'s_level_with_the_atoms_held_eV": -0.07, "r²SCAN's_relaxation_energy_eV": 0.51, "change_in_a_larger_supercell_eV": -0.02}]}, "(0/−1)": {"r²SCAN's_level_as_percent_of_HSE06's_gap": 71, "G₀W₀'s_level_above_its_valence_band_eV": 1.75, "as_percent_of_its_gap": 75, "steps": [{"from_charge": 0, "to_charge": -1, "G₀W₀'s_level_with_the_atoms_held_eV": 2.25, "r²SCAN's_relaxation_energy_eV": 0.43, "change_in_a_larger_supercell_eV": -0.07}]}, "(−1/−2)": {"r²SCAN's_level_as_percent_of_HSE06's_gap": 84, "G₀W₀'s_level_above_its_valence_band_eV": 1.86, "as_percent_of_its_gap": 80, "steps": [{"from_charge": -2, "to_charge": -1, "G₀W₀'s_level_with_the_atoms_held_eV": 1.49, "r²SCAN's_relaxation_energy_eV": 0.27, "change_in_a_larger_supercell_eV": 0.11}]}}}}, "HSE06": {"method": {"name": "HSE06 supercell at one k-point, with the atoms relaxed from where r²SCAN left them after a search in PBEsol, and corrected for its size, with r²SCAN's changes of energy in a larger supercell of 96 atoms", "program": "Our DFT code, after the semilocal runs in VASP 6.6.1, with our own scripts for the search, the relaxations and the size correction", "known_error": "As it's run here, against 18 measured levels of s and p elements on a site (13 in Si or Ge), this method was 0.08 eV off on average, or 9% of the gap (36% at worst), and mostly too high, where guessing mid-gap is 32% off. That passed our mark. The tests of the method as it's run here weren't blind: the calculation, and our rules for which values count, were refined after results on those cases had been seen, though nothing was fitted to them."}, "values": {"host_band_gap_eV": 2.15, "stable_charges": [2, 0, -1, -2], "transition_levels": [{"charges": "+2/0", "above_valence_band_eV": 0.72, "below_conduction_band_eV": 1.43}, {"charges": "0/-1", "above_valence_band_eV": 1.56, "below_conduction_band_eV": 0.59}, {"charges": "-1/-2", "above_valence_band_eV": 1.75, "below_conduction_band_eV": 0.4}]}}, "DD-RSH-CAM": {"method": {"name": "DD-RSH-CAM supercell at one k-point, with the atoms relaxed from where r²SCAN left them after a search in PBEsol, and corrected for its size, with r²SCAN's changes of energy in a larger supercell of 96 atoms", "program": "Our DFT code, after the semilocal runs in VASP 6.6.1, with our own scripts for the search, the relaxations and the size correction", "known_error": "As it's run here, against 16 measured levels of s and p elements on a site (13 in Si or Ge), this method was 0.10 eV off on average, or 10% of the gap (42% at worst), and mostly too high, where guessing mid-gap is 31% off. That passed our mark. It gave no value for 2 more. The tests of the method as it's run here weren't blind: the calculation, and our rules for which values count, were refined after results on those cases had been seen, though nothing was fitted to them."}, "values": {"host_band_gap_eV": 2.26, "stable_charges": [2, 0, -1, -2], "transition_levels": [{"charges": "+2/0", "above_valence_band_eV": 0.75, "below_conduction_band_eV": 1.51}, {"charges": "0/-1", "above_valence_band_eV": 1.6, "below_conduction_band_eV": 0.66}, {"charges": "-1/-2", "above_valence_band_eV": 1.83, "below_conduction_band_eV": 0.42}]}}}, "formation_energy_from_the_elements_in_mid_gap": {"about": "The guest comes from its element at 0 K, and any atom that it replaces returns to its own, so no compound limits their chemical potentials. The Fermi level is in the middle of HSE06's gap, and each method has its own lowest charge there. The elements have r²SCAN's structures and magnetic orders in each method, but for weak moments and moves worth under 0.05 eV, and any change that r²SCAN found in a larger supercell is added in each. Unless it's noted otherwise, the r²SCAN and rev-vdW-DF2 values are VASP's, shifted by our DFT code's difference from it on single points in r²SCAN. The HSE06 value comes from the same code and supercells as its levels, with no dispersion forces. The rev-vdW-DF2 value comes from single points in VASP on r²SCAN's structures and spins, at each charge within 0.5 eV of the lowest in r²SCAN. HSE06's and rev-vdW-DF2's formation energies haven't been checked against measurements.", "r²SCAN": {"program": "VASP, shifted towards our DFT code", "charge": 0, "energy_eV": 3.27}, "HSE06": {"program": "our DFT code", "charge": 0, "energy_eV": 3.28, "by_charge_with_fermi_level_at_valence_band_top_eV": {"+2": 1.84, "0": 3.28, "−1": 4.83, "−2": 6.59}}, "rev-vdW-DF2": {"program": "VASP, shifted towards our DFT code", "charge": 0, "energy_eV": 2.68}, "agreement": {"on_the_sign": "they agree", "spread_eV": 0.6, "spread_as_percent_of_the_mean_size": 20}}, "explaining_quantities": {"about": "These are for the first supercell, and the charges that came out stable, except those whose energy is only an estimate. Each functional relaxes from the last one's structure, and stops once it's predicted to gain under 8 meV more (16 in r²SCAN, after its first step), so distances may be a few hundredths of an Å off its own minimum, or still the last one's. One k-point can split bonds that should be equal, by as much as 6% for a soft centre in a narrow gap, and so a splitting of that size doesn't show a real distortion. A guest's move off its site may be false too. Orbitals are Kohn–Sham ones at the supercell's one k-point, which misses the band edges, and count from that functional's own valence-band top with no correction for the cell's charge, so they aren't transition levels. The nearest atoms needn't all be bonded.", "host_band_edges_on_r²SCAN's_structure_with_the_mean_potentials_aligned": {"r²SCAN": {"valence_band_top_eV": 0.0, "conduction_band_bottom_eV": 1.87}, "HSE06": {"valence_band_top_eV": -0.21, "conduction_band_bottom_eV": 1.94}}, "host_static_permittivity_in_r²SCAN_principal_values": [11.2, 11.2, 11.2], "r²SCAN": {"moments_and_shares": "within VASP's atomic spheres", "nearest_atoms_of_the_replaced_atom_Å": {"Al": [2.47, 2.47, 2.47], "In": [2.61]}, "by_charge": {"+2": {"nearest_atoms_Å": {"Al": [1.75], "In": [2.26], "As": [3.37, 3.37]}, "guest_off_its_site_Å": 0.99, "largest_move_of_a_host_atom_Å": 0.58, "the_cell's_moment_μB": 0, "highest_filled_orbital": {"eV": -0.56, "percent_on_the_guest": 0}, "lowest_empty_orbital": {"eV": 1.52, "percent_on_the_guest": 2}}, "0": {"nearest_atoms_Å": {"Al": [1.87, 1.88], "In": [3.07], "As": [3.29]}, "guest_off_its_site_Å": 1.34, "largest_move_of_a_host_atom_Å": 0.77, "the_cell's_moment_μB": 0, "highest_filled_orbital": {"eV": -0.1, "percent_on_the_guest": 2}, "lowest_empty_orbital": {"eV": 1.71, "percent_on_the_guest": 1}}, "-1": {"nearest_atoms_Å": {"Al": [1.56, 3.01], "In": [2.3], "As": [3.17]}, "guest_off_its_site_Å": 1.17, "largest_move_of_a_host_atom_Å": 1.08, "the_cell's_moment_μB": 1, "moment_on_the_guest_μB": 0.0, "highest_filled_orbital": {"eV": 0.76, "percent_on_the_guest": 0}, "lowest_empty_orbital": {"eV": 1.44, "percent_on_the_guest": 0}}, "-2": {"nearest_atoms_Å": {"Al": [1.6, 3.05, 3.12], "In": [2.16]}, "guest_off_its_site_Å": 1.12, "largest_move_of_a_host_atom_Å": 1.38, "the_cell's_moment_μB": 0, "highest_filled_orbital": {"eV": 0.92, "percent_on_the_guest": 0}, "lowest_empty_orbital": {"eV": 2.17, "percent_on_the_guest": 0}}}}, "HSE06": {"moments_and_shares": "Hirshfeld's and Voronoi's, in our DFT code", "nearest_atoms_of_the_replaced_atom_Å": {"Al": [2.47, 2.47, 2.47], "In": [2.6]}, "by_charge": {"+2": {"nearest_atoms_Å": {"Al": [1.74], "In": [2.3], "As": [3.38, 3.38]}, "guest_off_its_site_Å": 0.98, "largest_move_of_a_host_atom_Å": 0.61, "the_cell's_moment_μB": 0, "highest_filled_orbital": {"eV": -0.6, "percent_on_the_guest": 0}, "lowest_empty_orbital": {"eV": 1.94, "percent_on_the_guest": 10}}, "0": {"nearest_atoms_Å": {"Al": [1.85, 1.86], "In": [3.05], "As": [3.28]}, "guest_off_its_site_Å": 1.33, "largest_move_of_a_host_atom_Å": 0.77, "the_cell's_moment_μB": 0, "highest_filled_orbital": {"eV": -0.15, "percent_on_the_guest": 4}, "lowest_empty_orbital": {"eV": 2.01, "percent_on_the_guest": 12}}, "-1": {"nearest_atoms_Å": {"Al": [1.59, 2.99, 3.19], "In": [2.29]}, "guest_off_its_site_Å": 1.15, "largest_move_of_a_host_atom_Å": 1.07, "the_cell's_moment_μB": 1, "moment_on_the_guest_μB": 0.01, "highest_filled_orbital": {"eV": 0.82, "percent_on_the_guest": 4}, "lowest_empty_orbital": {"eV": 1.71, "percent_on_the_guest": 4}}, "-2": {"nearest_atoms_Å": {"Al": [1.56, 3.07, 3.13], "In": [2.17]}, "guest_off_its_site_Å": 1.14, "largest_move_of_a_host_atom_Å": 1.4, "the_cell's_moment_μB": 0, "highest_filled_orbital": {"eV": 0.88, "percent_on_the_guest": 4}, "lowest_empty_orbital": {"eV": 2.49, "percent_on_the_guest": 3}}}}, "DD-RSH-CAM": {"moments_and_shares": "Hirshfeld's and Voronoi's, in our DFT code", "nearest_atoms_of_the_replaced_atom_Å": {"Al": [2.47, 2.47, 2.47], "In": [2.61]}, "by_charge": {"+2": {"nearest_atoms_Å": {"Al": [1.73], "In": [2.27], "As": [3.38, 3.38]}, "guest_off_its_site_Å": 0.98, "largest_move_of_a_host_atom_Å": 0.59, "the_cell's_moment_μB": 0, "highest_filled_orbital": {"eV": -0.6, "percent_on_the_guest": 0}, "lowest_empty_orbital": {"eV": 2.01, "percent_on_the_guest": 10}}, "0": {"nearest_atoms_Å": {"Al": [1.84, 1.85], "In": [3.02], "As": [3.29]}, "guest_off_its_site_Å": 1.32, "largest_move_of_a_host_atom_Å": 0.78, "the_cell's_moment_μB": 0, "highest_filled_orbital": {"eV": -0.15, "percent_on_the_guest": 4}, "lowest_empty_orbital": {"eV": 2.1, "percent_on_the_guest": 12}}, "-1": {"nearest_atoms_Å": {"Al": [1.59, 2.98, 3.19], "In": [2.27]}, "guest_off_its_site_Å": 1.14, "largest_move_of_a_host_atom_Å": 1.07, "the_cell's_moment_μB": 1, "moment_on_the_guest_μB": 0.01, "highest_filled_orbital": {"eV": 0.82, "percent_on_the_guest": 4}, "lowest_empty_orbital": {"eV": 1.81, "percent_on_the_guest": 5}}, "-2": {"nearest_atoms_Å": {"Al": [1.59, 3.06, 3.12], "In": [2.15]}, "guest_off_its_site_Å": 1.12, "largest_move_of_a_host_atom_Å": 1.37, "the_cell's_moment_μB": 0, "highest_filled_orbital": {"eV": 0.92, "percent_on_the_guest": 4}, "lowest_empty_orbital": {"eV": 2.62, "percent_on_the_guest": 3}}}}}, "structure": {"host": {"relaxed_in": "r²SCAN", "relaxed_by": "our DFT code", "cell": {"a": 5.781}, "sites": [["In", "1a", 0, 0, 0], ["Al", "3c", 0, 0.5, 0.5], ["As", "4e", 0.2605, 0.2605, 0.2605]], "starting_structure": "an ordered model of a disordered alloy, made by putting other elements into a structure from the Materials Project or the Crystallography Open Database and relaxing it with the learned potential PET-OMat"}, "defect_in_r²SCAN": {"supercell_vectors_Å": [[-5.781, -5.781, 5.781], [-5.781, 5.781, 5.781], [-5.781, 0.0, -11.561]], "the_16_nearest_atoms_from_the_guest_by_charge_Å": {"+2": [["Al", -0.64, 1.15, 1.15], ["In", -0.62, -1.53, -1.54], ["As", -2.07, -0.15, 2.65], ["As", -2.08, 2.65, -0.14], ["As", 0.97, 2.52, 2.51], ["Al", 2.69, 1.57, -1.99], ["Al", 2.72, -1.98, 1.56], ["As", -2.04, -3.12, -0.07], ["As", -2.05, -0.08, -3.12], ["Al", -3.47, -1.61, 1.26], ["Al", -3.47, 1.29, -1.63], ["As", 0.9, 2.66, -3.15], ["As", 0.96, -3.17, 2.68], ["As", 0.97, -3.03, -3.03], ["In", -0.51, -1.59, 4.16], ["In", -0.57, 4.17, -1.6]], "0": [["Al", 0.29, 1.36, -1.25], ["Al", 0.3, -1.26, 1.37], ["In", -2.85, -0.84, -0.77], ["As", 1.56, 0.11, -2.89], ["As", 1.53, 2.91, 0.16], ["As", 1.54, -2.91, 0.09], ["As", 1.52, 0.17, 2.92], ["Al", -2.99, 1.26, 1.33], ["In", 3.06, -1.48, -1.48], ["Al", 3.04, 1.53, 1.55], ["As", -1.45, -2.62, -2.57], ["As", -1.33, 2.73, -2.65], ["As", -1.33, 2.7, 2.73], ["As", -1.24, -2.72, 2.78], ["Al", 0.0, -1.36, -4.14], ["Al", 0.0, -4.2, -1.34]], "-1": [["Al", 0.86, -0.82, 1.03], ["In", -1.78, 0.21, -1.44], ["Al", 0.54, 2.11, -2.07], ["As", 2.19, -2.25, -0.45], ["Al", -2.34, 2.08, 0.75], ["As", 2.13, 0.82, 2.36], ["As", -0.65, -2.2, 2.38], ["As", -0.75, -1.92, -3.23], ["As", -3.51, -1.95, -0.5], ["Al", 0.66, -3.49, -1.94], ["As", 1.98, 3.5, -0.49], ["As", -0.74, 3.47, 2.18], ["As", 2.13, 0.85, -3.49], ["In", 3.61, -0.72, -2.02], ["Al", -2.18, -3.49, 0.91], ["Al", 3.58, 2.21, 0.93]], "-2": [["Al", 0.93, -0.85, 0.98], ["In", -1.53, 0.44, -1.46], ["Al", 0.61, 2.0, -2.21], ["Al", -2.31, 1.99, 0.69], ["As", 2.25, -2.27, -0.53], ["As", -0.58, -2.26, 2.31], ["As", 2.22, 0.8, 2.29], ["As", -0.7, -1.97, -3.3], ["As", -3.39, -1.97, -0.62], ["As", 2.06, 3.44, -0.59], ["As", -0.67, 3.43, 2.11], ["Al", 0.72, -3.53, -2.03], ["Al", -2.11, -3.52, 0.8], ["In", 3.69, -0.76, -2.11], ["As", 2.25, 0.81, -3.62], ["Al", 3.66, 2.19, 0.85]]}}}, "notes": {"on all the methods": ["Charges from +2 to −4 were calculated, in a supercell of 48 atoms whose images lie 10.0 Å apart. There, at one mean-value k-point, away from Γ, VASP relaxed 96 defect structures with PBEsol, and then, with r²SCAN, the best at each charge that the defect held. A relaxation stops, often at its first step in the second functional, once it is predicted to gain under 4 meV more in the first or 8 meV in the second (16 after its first step), and that gain is counted. One that runs out of steps may have up to 50 meV left. The size correction (after Kumagai and Oba) uses a static permittivity of 11.2. Of the structures in PBEsol, 44 began from random distortions, at charges of +2, +1, 0, −1 and −2. Where PBEsol left other forms near the best there, the lowest few were relaxed in r²SCAN too. Last, 17 in PBEsol began from the best structure of a nearby charge, which led to a lower state at a charge of −1. That stage, with its finds carried to nearby charges, lowered the first supercell's own state by 0.06 eV at −1. Since the first supercell's size can decide between close structures, two more of them, at a charge of −2, were relaxed in r²SCAN in a larger one too. No clearly lower state came of that.", "Only the nearest neighbours are listed, so longer bonds may be left out.", "Every value leaves out spin–orbit coupling, which in r²SCAN narrows the host's gap by 0.10 eV (5%).", "The host was relaxed with its symmetry kept. On a coarser k-mesh that both codes took, VASP's gap with the supercell's PAW files differs from our DFT code's in HSE06 by +0.001 eV (+0.0%), and in DD-RSH-CAM by +0.015 eV (+0.7%).", "DD-RSH-CAM's share of exact exchange comes from the electronic permittivity in r²SCAN, and wasn't made self-consistent. Fitted to the screening in the random-phase approximation on r²SCAN's bands, its inverse range is 1.19 Å⁻¹.", "The search can still miss a lower structure. In 91 settled defects of a random sample, twelve further random starting structures at each charge that they held lowered the least energy at some Fermi level by over 0.1 eV in 11, in r²SCAN's first supercell. The median of those falls was 0.4 eV (17% of the gap), and the largest 1.9 eV. Counting unstable charges too, 27 of 424 states fell by over 0.1 eV. This record's values include no such further random structures.", "At a charge of −1, the search's last stage replaced its earlier state, for a gain of under 0.5 eV. That earlier state could still be the lower in a larger supercell or a hybrid.", "To scale any error here, 0.1 eV is 4.6% of this crystal's gap in HSE06. The tests and other runs of ours that the methods' notes cite mostly used earlier builds of the programs."], "on r²SCAN": ["Aligned by the mean electrostatic potential, HSE06's valence-band top lies 0.21 eV below r²SCAN's, and its conduction-band bottom 0.07 eV above r²SCAN's, whose gap is 1.87 eV with the supercell's settings. Unless it is said below, a deep level stays put while those edges move, so its depth changes by that edge's shift.", "With r²SCAN, VASP also relaxed the states that are stable or nearly so in a larger supercell, of 96 atoms whose images lie 14.2 Å apart, and corrected them likewise. That changed their energies by −0.01 eV at +2, +0.06 eV at +1, +0.05 eV at 0, −0.03 eV at −1 and +0.08 eV at −2. The results include those changes, while the structures and the relaxation that follows a capture are the first cell's. Any other charge takes the change of the nearest one that was repeated. Counting from the valence-band top, the first cell alone gave (+2/0) at 0.67 eV; (0/−1) at 1.59 eV; (−1/−2) at 1.69 eV. A still larger cell might move (−1/−2) by up to as much again, either way.", "The level (+2/0) takes more than one electron at once (negative U), and there the charge +1 lies 0.26 eV higher.", "At a charge of +2, it has 1 Al at 1.75 Å and 1 In at 2.26 Å, where As had 3 Al at 2.47 Å and 1 In at 2.61 Å (of which 2 Al are now 3.70 Å away), and lies 1.0 Å off the site. At a charge of 0, it has 2 Al at 1.88 Å, where As had 3 Al at 2.47 Å and 1 In at 2.61 Å (of which 1 In is now 3.07 Å away and 1 Al is now 3.51 Å away), and lies 1.3 Å off the site, and one In atom has moved 0.8 Å towards the defect's site. At a charge of −1, with one unpaired electron and 39% of the atoms' spin on two Al, it has 1 Al at 1.56 Å and 1 In at 2.30 Å, where As had 3 Al at 2.47 Å and 1 In at 2.61 Å (of which 2 Al are now 3.01 to 3.22 Å away), and lies 1.2 Å off the site, and one In atom has moved 1.1 Å towards the defect's site. At a charge of −2, it has 1 Al at 1.60 Å and 1 In at 2.16 Å, where As had 3 Al at 2.47 Å and 1 In at 2.61 Å (of which 2 Al are now 3.05 to 3.12 Å away), and lies 1.1 Å off the site, and one In atom has moved 1.4 Å towards the defect's site.", "These energies put the crystal 11 meV per atom above its competing phases of other formulas, which is within the functional's error, so it is taken as level with them, which narrows the chemical potentials' range or fixes them.", "At a charge of +2 the defect can capture an electron from the conduction-band bottom, which frees 1.19 eV. The atoms then rearrange, by 5.7 amu^½ Å in mass-weighted distance, and give 0.48 eV to phonons, so the emission peaks at 0.72 eV. Of that relaxation, 0.04 eV is the correction for the cell's size, mostly for the ions' polarisation beyond it. The motion and its forces are only those within the cell. An atom moves by 1.5 Å or more, even to the nearest copy of the final structure. Any error in HSE06's gap passes into these energies. This capture is at the level (+2/+1), 0.96 eV above the valence-band top and 1.19 eV below the conduction-band bottom. That isn't among the levels above, since the state at a charge of +1 misses being stable by 0.26 eV where it comes nearest. In that state, with one unpaired electron and 52% of the atoms' spin on one In, one Al and one As, it has 1 Al at 1.67 Å and 1 In at 2.28 Å, where As had 3 Al at 2.47 Å and 1 In at 2.61 Å (of which 2 Al are now 3.34 to 3.52 Å away), and lies 1.0 Å off the site. One pair of parabolas doesn't describe so long a move, so the phonons' energy, the Huang–Rhys factor and the barrier can't be trusted. In our tests of an earlier version of this method in GaN, emission peaks were 0.15 to 0.9 eV too low, or 4 to 26% of its gap.", "H₂ is taken as no richer than at 1000 K and 1 bar, and all else is at 0 K.", "The size correction reaches 2.9 eV in the first supercell, so the energy at a charge of −3 and −4 is less sure.", "The chemical potentials rest on energies at 0 K in r²SCAN, by our DFT code, of the elements, the host and any competing phases, each relaxed within its symmetry and searched for lower magnetic states in small cells. Those phases were picked from lists of known and predicted crystals by earlier calculations and learned potentials' estimates, so one may have been missed. Unmeasured cells that seem to be only the host with a little of the guest weren't counted."], "on HSE06": ["Our DFT code then relaxed the perfect cell and seven of the defect's structures in HSE06, on the same lattice. The perfect cell's atoms moved by up to 0.01 Å, which gained 0.00 eV, and the defect's structures were given the same moves beforehand. The valence-band top and the gap of 2.15 eV are HSE06's by our DFT code for the crystal's own cell, whose atoms were relaxed likewise, but on a k-mesh and with its symmetry kept. That hardly changed the gap.", "At each structure's end our DFT code searched for a lower electronic state, with the net spin free. The atoms were held in that search, so it can miss a state that is lower only once they have moved. For the states that count it found none more than 0.03 eV lower.", "With r²SCAN, VASP also relaxed the states that are stable or nearly so in a larger supercell, of 96 atoms whose images lie 14.2 Å apart, and corrected them likewise. That changed their energies by −0.01 eV at +2, +0.06 eV at +1, +0.05 eV at 0, −0.03 eV at −1 and +0.08 eV at −2. HSE06 wasn't run in that cell, and its energies at those charges are given the same changes. A still larger cell might move a level by up to as much again, either way. Any other charge takes the change of the nearest one that was repeated.", "As the Fermi level rises through the gap, the defect's charge goes from +2 to 0, then −1, then −2. (+2/0) lies 0.72 eV above the valence-band top and 1.43 eV below the conduction-band bottom. It takes more than one electron at once (negative U), and there the charge +1 lies 0.31 eV higher. (0/−1) lies 1.56 eV above the valence-band top and 0.59 eV below the conduction-band bottom. (−1/−2) lies 1.75 eV above the valence-band top and 0.40 eV below the conduction-band bottom.", "Counting from the valence-band top, the study from r²SCAN's energies, in the same gap, has (+2/0) at 0.70 eV; (0/−1) at 1.52 eV; (−1/−2) at 1.80 eV.", "At a charge of +2, it has 1 Al at 1.74 Å and 1 In at 2.30 Å, where As had 3 Al at 2.47 Å and 1 In at 2.60 Å (of which 2 Al are now 3.71 Å away), and lies 1.0 Å off the site. At a charge of 0, it has 2 Al at 1.86 Å, where As had 3 Al at 2.47 Å and 1 In at 2.60 Å (of which 1 In is now 3.05 Å away and 1 Al is now 3.48 Å away), and lies 1.3 Å off the site, and one In atom has moved 0.8 Å towards the defect's site. At a charge of −1, with one unpaired electron and 50% of the atoms' spin on two Al and one In, it has 1 Al at 1.59 Å and 1 In at 2.29 Å, where As had 3 Al at 2.47 Å and 1 In at 2.60 Å (of which 2 Al are now 2.99 to 3.19 Å away), and lies 1.1 Å off the site, and one In atom has moved 1.1 Å towards the defect's site. At a charge of −2, it has 1 Al at 1.56 Å and 1 In at 2.17 Å, where As had 3 Al at 2.47 Å and 1 In at 2.60 Å (of which 2 Al are now 3.07 to 3.13 Å away), and lies 1.1 Å off the site, and one In atom has moved 1.4 Å towards the defect's site.", "The defect's own relaxation in HSE06 gained 0.01 eV at +2, 0.01 eV at +1, 0.01 eV at 0, 0.01 eV at −1, 0.01 eV at −2, 0.01 eV at −3 and 0.01 eV at −4.", "The following capture's numbers are only for information, and aren't settled, since one of its two states isn't counted as stable. At a charge of +2 the defect can capture an electron from the conduction-band bottom, which frees 1.12 eV. The atoms then rearrange, by 5.9 amu^½ Å in mass-weighted distance, and give 0.50 eV to phonons, so the emission peaks at 0.62 eV. Of that relaxation, 0.04 eV is the correction for the cell's size, mostly for the ions' polarisation beyond it. The motion and its forces are only those within the cell. An atom moves by 1.5 Å or more, even to the nearest copy of the final structure. By the forces that set off that motion, the phonons' mean energy is 37 meV, and so the Huang–Rhys factor is 13. That makes the band 0.32 eV wide at half its height in the cold, and 0.41 eV at 300 K. The two states' parabolas cross 0.19 eV up, which is the classical barrier to capture without light. Any error in HSE06's gap passes into these energies. This capture is at the level (+2/+1), 1.03 eV above the valence-band top and 1.12 eV below the conduction-band bottom. That isn't among the levels above, since the state at a charge of +1 misses being stable by 0.31 eV where it comes nearest. In that state, with one unpaired electron and 45% of the atoms' spin on one Al and one In, it has 1 Al at 1.68 Å and 1 In at 2.30 Å, where As had 3 Al at 2.47 Å and 1 In at 2.60 Å (of which 2 Al are now 3.32 to 3.51 Å away), and lies 1.0 Å off the site.", "The charge −1 is stable by only 0.09 eV, which is within this method's error, so it may not be stable at all."], "on DD-RSH-CAM": ["Our DFT code then relaxed the perfect cell and seven of the defect's structures in DD-RSH-CAM, on the same lattice. The perfect cell's atoms hardly moved. The valence-band top and the gap of 2.26 eV are DD-RSH-CAM's by our DFT code for the crystal's own cell, whose atoms were relaxed likewise, but on a k-mesh and with its symmetry kept. That hardly changed the gap. DD-RSH-CAM's share of exact exchange falls from 100% at short range to 11% at long range, which is the inverse of the crystal's electronic permittivity, and is half way between at 0.4 Å.", "At each structure's end our DFT code searched for a lower electronic state, with the net spin free. The atoms were held in that search, so it can miss a state that is lower only once they have moved. For the states that count it found none more than 0.03 eV lower.", "With r²SCAN, VASP also relaxed the states that are stable or nearly so in a larger supercell, of 96 atoms whose images lie 14.2 Å apart, and corrected them likewise. That changed their energies by −0.01 eV at +2, +0.06 eV at +1, +0.05 eV at 0, −0.03 eV at −1 and +0.08 eV at −2. DD-RSH-CAM wasn't run in that cell, and its energies at those charges are given the same changes. A still larger cell might move a level by up to as much again, either way. Any other charge takes the change of the nearest one that was repeated.", "As the Fermi level rises through the gap, the defect's charge goes from +2 to 0, then −1, then −2. (+2/0) lies 0.75 eV above the valence-band top and 1.51 eV below the conduction-band bottom. It takes more than one electron at once (negative U), and there the charge +1 lies 0.30 eV higher. (0/−1) lies 1.60 eV above the valence-band top and 0.66 eV below the conduction-band bottom. (−1/−2) lies 1.83 eV above the valence-band top and 0.42 eV below the conduction-band bottom.", "Counting from the valence-band top, the study from r²SCAN's energies, in HSE06's gap of 2.2 eV, has (+2/0) at 0.70 eV; (0/−1) at 1.52 eV; (−1/−2) at 1.80 eV. That puts (+2/0) 1.45 eV, (0/−1) 0.63 eV and (−1/−2) 0.35 eV below HSE06's conduction-band bottom.", "At a charge of +2, it has 1 Al at 1.73 Å and 1 In at 2.27 Å, where As had 3 Al at 2.47 Å and 1 In at 2.61 Å (of which 2 Al are now 3.70 Å away), and lies 1.0 Å off the site. At a charge of 0, it has 2 Al at 1.84 Å, where As had 3 Al at 2.47 Å and 1 In at 2.61 Å (of which 1 In is now 3.02 Å away and 1 Al is now 3.48 Å away), and lies 1.3 Å off the site, and one In atom has moved 0.8 Å towards the defect's site. At a charge of −1, with one unpaired electron and 50% of the atoms' spin on two Al and one In, it has 1 Al at 1.59 Å and 1 In at 2.27 Å, where As had 3 Al at 2.47 Å and 1 In at 2.61 Å (of which 2 Al are now 2.98 to 3.19 Å away), and lies 1.1 Å off the site, and one In atom has moved 1.1 Å towards the defect's site. At a charge of −2, it has 1 Al at 1.59 Å and 1 In at 2.15 Å, where As had 3 Al at 2.47 Å and 1 In at 2.61 Å (of which 2 Al are now 3.06 to 3.12 Å away), and lies 1.1 Å off the site, and one In atom has moved 1.4 Å towards the defect's site.", "At a charge of −4 it can rearrange, but the best such structure that was found misses being stable by 0.72 eV where it comes nearest: it has 2 Al at 1.73 Å, where As had 3 Al at 2.47 Å and 1 In at 2.61 Å (of which 1 In is now 2.99 Å away and 1 Al is now 3.08 Å away), and lies 1.6 Å off the site, and 3 Al atoms have moved 0.7 Å towards the defect's site.", "The defect's own relaxation in DD-RSH-CAM gained 0.00 eV at +2, 0.00 eV at +1, 0.01 eV at 0, 0.01 eV at −1, 0.01 eV at −2, 0.01 eV at −3 and 0.01 eV at −4.", "The following capture's numbers are only for information, and aren't settled, since one of its two states isn't counted as stable. At a charge of +2 the defect can capture an electron from the conduction-band bottom, which frees 1.21 eV. The atoms then rearrange, by 5.9 amu^½ Å in mass-weighted distance, and give 0.48 eV to phonons, so the emission peaks at 0.73 eV. Of that relaxation, 0.04 eV is the correction for the cell's size, mostly for the ions' polarisation beyond it. The motion and its forces are only those within the cell. An atom moves by 1.5 Å or more, even to the nearest copy of the final structure. By the forces that set off that motion, the phonons' mean energy is 34 meV, and so the Huang–Rhys factor is 14. That makes the band 0.30 eV wide at half its height in the cold, and 0.40 eV at 300 K. The two states' parabolas cross 0.28 eV up, which is the classical barrier to capture without light. Any error in DD-RSH-CAM's gap passes into these energies. This capture is at the level (+2/+1), 1.05 eV above the valence-band top and 1.21 eV below the conduction-band bottom. That isn't among the levels above, since the state at a charge of +1 misses being stable by 0.30 eV where it comes nearest. In that state, with one unpaired electron and 45% of the atoms' spin on one Al and one In, it has 1 Al at 1.68 Å and 1 In at 2.27 Å, where As had 3 Al at 2.47 Å and 1 In at 2.61 Å (of which 2 Al are now 3.31 to 3.49 Å away), and lies 1.0 Å off the site.", "The charge −1 is stable by only 0.11 eV, which is within this method's error, so it may not be stable at all."]}, "run_times": ["HSE06 single point, with a search for lower states, in our DFT code, 2 runs (48 atoms): 310 to 314 s each on 8 vCPUs (AMD EPYC).", "HSE06 relaxation, with a search for lower states, in our DFT code, 8 runs (48 atoms): 162 to 1,194 s each on 8 vCPUs (AMD EPYC, Intel Xeon).", "HSE06 band edges of the host in our DFT code, 2 runs (8 atoms): 29 to 41 s each on 16 vCPUs (Intel Xeon).", "HSE06 relaxation of the host's own cell in our DFT code (8 atoms): 13 s on 8 vCPUs (AMD EPYC).", "DD-RSH-CAM single point, with a search for lower states, in our DFT code, 2 runs (48 atoms): 456 to 1,139 s each on 8 vCPUs (Intel Xeon).", "DD-RSH-CAM relaxation, with a search for lower states, in our DFT code, 8 runs (48 atoms): 145 to 1,306 s each on 8 vCPUs (AMD EPYC, Intel Xeon).", "DD-RSH-CAM band edges of the host in our DFT code, 2 runs (8 atoms): 20 to 23 s each on 16 vCPUs (AMD EPYC).", "DD-RSH-CAM relaxation of the host's own cell in our DFT code (8 atoms): 19 s on 8 vCPUs (AMD EPYC).", "HSE06 single point of a reference in our DFT code, 2 runs (2 atoms): 5 to 65 s each on 8 vCPUs (AMD EPYC).", "r²SCAN single point, with a search for lower states, in our DFT code, 5 runs (48 atoms): 41 to 127 s each on 8 vCPUs (AMD EPYC, Intel Xeon).", "r²SCAN single point of a reference in our DFT code, 2 runs (2 atoms): 4 to 7 s each on 8 vCPUs (AMD EPYC).", "G₀W₀ of the host in our DFT code (8 atoms): 16 s on 16 vCPUs (AMD EPYC).", "G₀W₀ of a doped supercell in our DFT code, 3 runs (48 atoms): 44 to 76 s each on 16 vCPUs (AMD EPYC)."]}